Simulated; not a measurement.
{"series": "Capture at the (+3/+2) level of interstitials in 4H-SiC", "what_changes": "the atom that is put in", "about": "These values are gathered from the members' own records, and the series may have further members that aren't given here. A pair of members is compared in the methods that have both. The methods disagree on it if two put it in opposite orders, each by more than any stated margin, and it's otherwise too close to tell if one is within that margin. Signs are counted likewise. A percentage is null where the mean size is within the margin. Agreement between methods doesn't show that they're right.", "quantities": [{"quantity": "the level above the valence band, in eV", "methods_and_checks": ["DFT, in supercells of 120 to 224 sites, with the screened hybrid HSE06, r²SCAN with 1/ε∞ of exact exchange (DD-r²SCAN), the middle-range hybrid HISS and plain r²SCAN. Each has its own band edges and its own curves, along the line between the two charges' minima. A small v is a vacancy. HSE06's levels passed their lab check, missing 55 measured ones, mostly in Si, Ge and GaN, by 0.13 eV on average (10% of the gap), while HISS's and r²SCAN's failed it. HSE06's differences within a host missed by 0.14 eV, nearly their own mean size, its only three in oxides were about 0.4 eV too shallow, and no gate oxide or silicon nitride was checked."], "members": [{"member": "Si_i", "note": "+3 is never the stable charge.", "HSE06": 0.87, "DD-r²SCAN": 1.05, "HISS": 1.2, "r²SCAN": 0.52}, {"member": "Ti_i", "note": "Its own record has further notes.", "HSE06": 0.75, "DD-r²SCAN": 0.79, "HISS": 0.9}, {"member": "Mo_i", "note": "Its own record has further notes.", "HSE06": 0.36, "DD-r²SCAN": 0.51, "HISS": 0.61, "r²SCAN": 0.06}, {"member": "Rh_i", "HSE06": 0.62, "DD-r²SCAN": 0.71, "HISS": 0.77}, {"member": "Ta_i", "HSE06": 1.11, "DD-r²SCAN": 1.16, "HISS": 1.39}, {"member": "W_i", "HSE06": 0.6, "DD-r²SCAN": 0.7, "HISS": 0.85, "r²SCAN": 0.24}, {"member": "Ir_i", "note": "+2 is never the stable charge. Its own record has further notes.", "HSE06": 1.29, "DD-r²SCAN": 1.38, "HISS": 1.56, "r²SCAN": 0.91}]}, {"quantity": "the mean of the two charges' relaxation energies, in eV", "methods_and_checks": ["DFT, in supercells of 120 to 224 sites, with the screened hybrid HSE06, r²SCAN with 1/ε∞ of exact exchange (DD-r²SCAN), the middle-range hybrid HISS and plain r²SCAN. Each has its own band edges and its own curves, along the line between the two charges' minima. A small v is a vacancy. These missed their lab check: 20 in HSE06, mostly in GaN, were too large by 0.17 eV on average (53% of their mean), as an offset and not a factor, though changes within a host were good to 28%."], "members": [{"member": "Si_i", "note": "+3 is never the stable charge.", "HISS": 0.4, "r²SCAN": 0.34}, {"member": "Ti_i", "note": "Its own record has further notes.", "HSE06": 0.41, "DD-r²SCAN": 0.41, "HISS": 0.46, "r²SCAN": 0.36}, {"member": "Mo_i", "note": "Its own record has further notes.", "HSE06": 0.34, "DD-r²SCAN": 0.34, "HISS": 0.37, "r²SCAN": 0.31}, {"member": "Rh_i", "DD-r²SCAN": 0.43, "HISS": 0.48, "r²SCAN": 0.37}, {"member": "Ta_i", "HSE06": 0.43, "DD-r²SCAN": 0.45, "HISS": 0.48, "r²SCAN": 0.41}, {"member": "W_i", "HSE06": 0.4, "DD-r²SCAN": 0.41, "HISS": 0.44, "r²SCAN": 0.36}, {"member": "Ir_i", "note": "+2 is never the stable charge. Its own record has further notes.", "HSE06": 0.43, "DD-r²SCAN": 0.47, "HISS": 0.52, "r²SCAN": 0.4}]}, {"quantity": "the classical barrier to capturing an electron, in eV, where the level is in the gap and the curves give one under 2.5", "methods_and_checks": ["DFT, in supercells of 120 to 224 sites, with the screened hybrid HSE06, r²SCAN with 1/ε∞ of exact exchange (DD-r²SCAN), the middle-range hybrid HISS and plain r²SCAN. Each has its own band edges and its own curves, along the line between the two charges' minima. A small v is a vacancy. These missed their lab check: half of 16 in HSE06 were 0.12 to 2.3 eV where the measured activation energy is under 0.09, so a high one doesn't show that the real capture is slow."], "members": [{"member": "Si_i", "note": "+3 is never the stable charge. HSE06's is over 2.5."}, {"member": "Ti_i", "note": "Its own record has further notes. HSE06's and r²SCAN's rest on an extended curve."}, {"member": "Mo_i", "note": "Its own record has further notes. HSE06's is over 2.5."}, {"member": "Rh_i", "note": "HSE06's is over 2.5."}, {"member": "Ta_i", "note": "HSE06's, DD-r²SCAN's, HISS's and r²SCAN's rest on an extended curve."}, {"member": "W_i", "note": "HSE06's is over 2.5."}, {"member": "Ir_i", "note": "+2 is never the stable charge. Its own record has further notes. HSE06's, HISS's and r²SCAN's rest on an extended curve."}]}, {"quantity": "the classical barrier to capturing a hole, in eV, where the level is in the gap and the curves give one under 2.5", "methods_and_checks": ["DFT, in supercells of 120 to 224 sites, with the screened hybrid HSE06, r²SCAN with 1/ε∞ of exact exchange (DD-r²SCAN), the middle-range hybrid HISS and plain r²SCAN. Each has its own band edges and its own curves, along the line between the two charges' minima. A small v is a vacancy. These missed their lab check: half of 16 in HSE06 were 0.12 to 2.3 eV where the measured activation energy is under 0.09, so a high one doesn't show that the real capture is slow."], "members": [{"member": "Si_i", "note": "+3 is never the stable charge.", "r²SCAN": 0.02}, {"member": "Ti_i", "note": "Its own record has further notes. HSE06's, DD-r²SCAN's, HISS's and r²SCAN's rest on an extended curve.", "HSE06": 0.09, "r²SCAN": 0.0}, {"member": "Mo_i", "note": "Its own record has further notes.", "HSE06": 0.0, "DD-r²SCAN": 0.03, "HISS": 0.04, "r²SCAN": 0.05}, {"member": "Rh_i", "HSE06": 0.02, "DD-r²SCAN": 0.04, "HISS": 0.04, "r²SCAN": 0.0}, {"member": "Ta_i", "r²SCAN": 0.06}, {"member": "W_i", "HSE06": 0.04, "DD-r²SCAN": 0.08, "r²SCAN": 0.01}, {"member": "Ir_i", "note": "+2 is never the stable charge. Its own record has further notes.", "r²SCAN": 0.07}]}]}